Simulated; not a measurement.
{"formula": "Mg2NiIn", "space_group": "P6_3/mmc", "property": "relaxed structure and formation energy", "method": {"name": "r²SCAN", "program": "dft", "known_error": "On alloys and other crystals with few anions or none in our tests, it missed measured formation enthalpies by 0.05 eV per atom and volumes by 1.5% on average. Its competing phases and elements may have used one too. Put on one zero, their energies agreed within 0.13 meV per atom in nine of ten, but about one magnetic run in fifty ended in another state."}, "notes": ["A learned potential took the relaxation's first steps, and DFT finished it. No distortion of lower symmetry was looked for, except any that an order of spins or orbitals brings, so the crystal may be unstable against one.", "The hull is built from a list of measured and predicted phases of these elements, in the same method. Most of those were relaxed by a learned potential and then loosely by DFT, which in a few left the potential's cell as it was.", "In our tests the cohesive energies of 22 transition metals missed by 0.4 eV per atom on average, and a compound carries its elements' errors in proportion.", "The states at the Fermi level are averaged over about 0.1 eV.", "The formation energy is relative to hcp Mg, ferromagnetic fcc Ni and tetragonal In.", "Our list of phases has no other structure of this formula, so none was compared."], "structure": {"cell": {"a": 4.485, "c": 8.423}, "sites": [["Mg", "4f", "1/3", "2/3", 0.577], ["Ni", "2c", "1/3", "2/3", 0.25], ["In", "2b", 0, 0, 0.25]], "relaxed_in": "r²SCAN", "before_relaxation": {"source": "a calculated one from the Open Quantum Materials Database", "space_group": "P6_3/mmc", "cell": {"a": 4.531, "c": 8.403}, "sites": [["Mg", "4f", "1/3", "2/3", 0.5755], ["Ni", "2c", "1/3", "2/3", 0.25], ["In", "2b", 0, 0, 0.25]]}}, "values": {"formation_energy_eV_per_atom": -0.171, "energy_above_hull_meV_per_atom": 3, "cohesive_energy_eV_per_atom": 2.79, "band_gap_eV": 0.0, "states_at_fermi_level_per_eV_per_atom": 0.37, "unenhanced_sommerfeld_coefficient_mJ_per_K2_per_mol_of_atoms": 0.87, "density_g_per_cm3": 5.03, "volume_Å3_per_atom": 18.34, "magnetic_order": "none", "dimensions_of_bonding": 3, "is_polar": false, "nearest_neighbours_Å": {"Ni–In": 2.59, "Mg–Ni": 2.75}, "neighbours": {"Mg": "4 Ni (1 at 2.75 and 3 at 2.97 Å), 4 Mg (3 at 2.90 and 1 at 2.91 Å) and 3 In at 2.97 Å", "Ni": "3 In at 2.59 Å and 8 Mg (2 at 2.75 and 6 at 2.97 Å)", "In": "3 Ni at 2.59 Å and 6 Mg at 2.97 Å"}, "lowest_mixture_of_other_formulas": [{"formula": "MgNiIn", "space_group": "Fddd", "share_of_atoms": 0.5, "formation_energy_eV_per_atom": -0.218, "structure_is_from": "Alexandria"}, {"formula": "Mg4NiIn", "space_group": "Immm", "share_of_atoms": 0.5, "formation_energy_eV_per_atom": -0.132, "structure_is_from": "Alexandria"}], "energy_above_that_mixture_meV_per_atom": 3}, "notes_on_the_results": {"notes": ["The relaxed crystal is itself among the listed phases, one from OQMD.", "No lower state came from starting with parallel or opposed spins."]}, "run_times": {"relaxation_and_ground_state": ["The learned potential PET-OMat, first guess at the structure, which DFT may not use (8 atoms): 9 s on 4 vCPUs (Intel Xeon).", "r²SCAN single point, 8 runs (8 atoms): from 8 s (320 k-points, light settings) to 16 s (320 k-points, spin-polarised, light settings) on 4 vCPUs (AMD EPYC), summing to 91 s.", "r²SCAN single point, 3 runs (16 atoms, spin-polarised, light settings): from 10 s (192 k-points) to 12 s (160 k-points) on 16 vCPUs (AMD EPYC), summing to 33 s.", "r²SCAN relaxation (8 atoms, 320 k-points, 6 steps): 15 s on 4 vCPUs (AMD EPYC).", "r²SCAN relaxation (8 atoms, 726 k-points, 4 steps): 10 s on 16 vCPUs (AMD EPYC).", "r²SCAN single point with band energies (8 atoms, 405 k-points, bands at 147 k-points): 22 s on 4 vCPUs (AMD EPYC).", "Together these used 21 vCPU-minutes."]}}